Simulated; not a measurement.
{"formula": "ScAu3Al2", "space_group": "P6_3/mmc", "property": "orbital make-up of the electronic states", "method": {"name": "r²SCAN, with Löwdin's projections of the states", "program": "our DFT code", "known_error": "In our tests on 61 crystals, our DFT code and VASP agreed within 0.05 eV on a centre and 1 point on a share nine times in ten, but another choice of orbitals often changes a share by 10 to 60% of itself, and typically moves a centre by 0.1 eV, or by 0.3 for an early metal's d and 0.7 for a metal's p."}, "notes": ["Our DFT code projects the states on free atoms' orbitals, made orthogonal by Löwdin's method, and our own script averages over energy, so counts and shares are approximate.", "A shell's centre is the mean energy of the middle 80% of its filled states, over all its element's atoms, and its marks are the means around their 10% and 90% points. Its count includes its share of the bonds, so a formally empty shell has one too.", "Energies are from the Fermi level, and states are counted down to −12 eV, or −17 for Sc 3d and Al 3p. A shell may have gaps between its marks, so its centre is a mean and needn't be a level. Weight in a distant band can pull a mark far out, and the centre too.", "Densities of states are of both spins, and are converged to about 5%, except beside narrow peaks and in dips. Those at the Fermi level are averaged over about 0.1 eV, so beside a steep edge they take in its tail.", "The rest of the states lies in shells that aren't named, such as most elements' outer s, or in no orbital, as between the atoms. Most metals' empty p shells aren't projected on, so their neighbours' counts and shares take in part of that weight.", "The d shell of Sc is wide enough to take in part of the neighbours' states, so its weight in the filled states and at the Fermi level can be too high.", "These states are calculated without spin–orbit coupling, which would split Au 5d."], "structure": {"cell": {"a": 4.396, "c": 12.6}, "sites": [["Sc", "2b", 0, 0, 0.25], ["Au", "2a", 0, 0, 0], ["Au", "4f", "1/3", "2/3", 0.1379], ["Al", "4f", "1/3", "2/3", 0.5793]], "relaxed_in": "r²SCAN", "starting_structure": "a calculated one from the Alexandria database"}, "values": {"filled_shells": {"Sc 3d": {"electrons_per_atom": 1.9, "centre_eV": -2.37, "lower_mark_eV": -6.5, "upper_mark_eV": -0.3}, "Au 5d": {"electrons_per_atom": 9.6, "centre_eV": -5.72, "lower_mark_eV": -7.1, "upper_mark_eV": -4.0}, "Al 3p": {"electrons_per_atom": 2.5, "centre_eV": -4.21, "lower_mark_eV": -8.3, "upper_mark_eV": -0.7}}, "states_at_the_fermi_level_per_eV_per_atom": 0.27, "mean_states_per_eV_per_atom_in_ranges_from_the_fermi_level": {"−1.5 to 0 eV": 0.35, "−0.3 to 0 eV": 0.3, "0 to 0.3 eV": 0.29, "0 to 1.5 eV": 0.43}, "shares_at_the_fermi_level_percent": {"Sc 3d": 39, "Al 3p": 31, "Au 5d": 11, "the rest": 20}, "states_at_the_fermi_level_per_eV_per_atom_of_its_element": {"Sc 3d": 0.62, "Au 5d": 0.059, "Al 3p": 0.25}}, "ground_state": {"method": "r²SCAN", "program": "our DFT code", "energy_above_hull_meV_per_atom": 60, "magnetic_order": "none"}, "notes_on_the_results": {"notes": ["Within 1.5 eV of the Fermi level the density of states, per eV and atom and averaged over about 0.1 eV, is highest (0.60) at +1.00 eV. Within 1.5 eV of the Fermi level it is lowest (0.27) at the Fermi level."]}, "run_times": {"this_property": ["Our DFT code, r²SCAN single point with density of states (12 atoms, 243 k-points, 1,734-point k-mesh for the density of states): 17 s on 16 vCPUs (AMD EPYC)."]}}